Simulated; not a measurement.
{"formula": "C8H5F6NO4S2", "space_group": "Fdd2", "property": "electric field gradients and quadrupole couplings", "method": {"name": "r²SCAN+rVV10", "program": "dft", "known_error": "In our tests on 74 crystals, 83 quadrupole couplings of various elements lay typically 10% from the measured ones, and within 25% four times in five, though small ones can be far off."}, "notes": ["The gradients are for atoms at rest. Vzz is the tensor's principal value of largest size. A coupling is the size of eQVzz/h, for the isotope's tabulated quadrupole moment Q (Stone, IAEA, INDC(NDS)-0833, 2021). A site's number counts its element's sites in the structure's order.", "Our tests had no ²H, and no ¹⁴N in a molecule. Where water or a CH₃, NH₃ or NH₄ group turns, a measured coupling is an average, and can be far smaller.", "The remaining notes are on the crystal's structure and ground state.", "In a crystal of molecules, the gap in r²SCAN+rVV10 was typically 35 to 45% narrower than by G₀W₀ in our tests."], "caution": "Some of these results are doubtful; see the notes after them.", "structure": {"cell": {"a": 5.444, "b": 24.307, "c": 18.164}, "sites": [["C", "8a", 0, 0, 0], ["C", "8a", 0, 0, 0.1517], ["C", "16b", 0.0542, 0.1055, 0.2888], ["C", "16b", 0.0572, 0.2752, 0.3646], ["C", "16b", 0.0589, 0.2751, 0.2881], ["H", "8a", 0, 0, 0.9405], ["H", "16b", 0.0894, 0.2055, 0.758], ["H", "16b", 0.091, 0.2059, 0.8951], ["O", "16b", 0.0247, 0.2215, 0.5987], ["O", "16b", 0.0975, 0.3173, 0.9764], ["N", "8a", 0, 0, 0.2318], ["S", "16b", 0.0831, 0.2023, 0.5269], ["F", "16b", 0.0087, 0.3403, 0.5805], ["F", "16b", 0.0679, 0.3539, 0.8216], ["F", "16b", 0.1341, 0.1221, 0.2236]], "relaxed_in": "r²SCAN+rVV10", "starting_structure": "a measured one from the Crystallography Open Database"}, "values": {"sites": {"C1": {"Vzz_1e21_V_per_m2": 3.65, "asymmetry": 0.1}, "C2": {"Vzz_1e21_V_per_m2": 3.42, "asymmetry": 0.91}, "C3": {"Vzz_1e21_V_per_m2": -2.8, "asymmetry": 0.03}, "C4": {"Vzz_1e21_V_per_m2": 3.08, "asymmetry": 0.23}, "C5": {"Vzz_1e21_V_per_m2": 3.04, "asymmetry": 0.12}, "H1": {"Vzz_1e21_V_per_m2": 2.85, "asymmetry": 0.04, "isotope": "2H", "quadrupole_coupling_size_MHz": 0.197, "highest_NQR_line_MHz": 0.149}, "H2": {"Vzz_1e21_V_per_m2": 2.88, "asymmetry": 0.05, "isotope": "2H", "quadrupole_coupling_size_MHz": 0.199, "highest_NQR_line_MHz": 0.152}, "H3": {"Vzz_1e21_V_per_m2": 2.82, "asymmetry": 0.07, "isotope": "2H", "quadrupole_coupling_size_MHz": 0.195, "highest_NQR_line_MHz": 0.149}, "O1": {"Vzz_1e21_V_per_m2": 11.0, "asymmetry": 0.04, "isotope": "17O", "quadrupole_coupling_size_MHz": 6.78, "highest_NQR_line_MHz": 2.03}, "O2": {"Vzz_1e21_V_per_m2": 10.9, "asymmetry": 0.01, "isotope": "17O", "quadrupole_coupling_size_MHz": 6.76, "highest_NQR_line_MHz": 2.03}, "N": {"Vzz_1e21_V_per_m2": -11.4, "asymmetry": 0.24, "Vzz_axis": "at 90° to its shortest bond (to C)", "isotope": "14N", "quadrupole_coupling_size_MHz": 5.63, "highest_NQR_line_MHz": 4.56}, "S": {"Vzz_1e21_V_per_m2": 5.99, "asymmetry": 0.53, "isotope": "33S", "quadrupole_coupling_size_MHz": 10.0, "highest_NQR_line_MHz": 5.25}, "F1": {"Vzz_1e21_V_per_m2": 27.6, "asymmetry": 0.04}, "F2": {"Vzz_1e21_V_per_m2": 27.6, "asymmetry": 0.05}, "F3": {"Vzz_1e21_V_per_m2": 27.6, "asymmetry": 0.03}}}, "ground_state": {"method": "r²SCAN+rVV10", "program": "dft", "energy_above_hull_meV_per_atom": 326, "magnetic_order": "none"}, "notes_on_the_results": {"notes": ["By Löwdin's projections, N's p orbital along the axis of Vzz holds 1.76 electrons, and the two across it 1.24 each on average. These counts move charge from anions to cations, so they compare only between sites with like neighbours, and to about 0.03 electron. In our tests such counts followed large changes of a gradient, but not always those of about 10%.", "Where the asymmetry is near 1, Vzz's sign and axis say little.", "The remaining notes are on the crystal's structure and ground state.", "Its volume ends 6% smaller than in the measured structure from which it began. The calculation leaves out thermal and zero-point expansion."]}, "run_times": {"this_property": ["r²SCAN+rVV10 single point with electric field gradients (52 atoms, 81 k-points): 26 s on 16 vCPUs (AMD EPYC).", "r²SCAN+rVV10 single point (52 atoms, 81 k-points): 47 s on 16 vCPUs (AMD EPYC).", "Together these used 19 vCPU-minutes."]}}